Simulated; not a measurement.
{"material": "amorphous Nb₅₇Ti₄₃ oxide", "nominal_atomic_percent": {"Nb": 17.35, "O": 69.56, "Ti": 13.09}, "how_its_cells_were_made": "The learned potential PET-MAD-S 1.6 cooled 6 melts of about 101 atoms (starting temperature 3100 to 3700 K) at 68 to 81 K/ps, with its pressure corrected to DFT's, to 45% of their starting temperature, and then to 300 K in a few ps. VASP, in r²SCAN+rVV10 without spin, then relaxed each glass's atoms and volume at 0 K. Springs kept the hot anions from pairing. So fast a quench leaves more disorder than a real glass has, and the composition may really crystallise or unmix.", "cell": "Number 5 of 6. One cell's values scatter about the glass's.", "atoms_in_the_cell": {"Nb": 18, "O": 71, "Ti": 13}, "structure": {"method": "A learned potential's quench, last relaxed in r²SCAN+rVV10 by our DFT code.", "cubic_cell_side_angstrom": 11.214, "positions_angstrom": {"Nb": [[10.21, 6.28, 1.84], [8.63, 5.72, 9.59], [10.37, 5.13, 5.26], [10.7, 0.27, 10.68], [7.59, 6.8, 4.35], [1.01, 0.05, 7.17], [2.37, 1.42, 9.72], [8.6, 0.25, 6.45], [7.95, 9.86, 9.36], [2.59, 8.98, 4.74], [5.94, 9.65, 6.23], [7.37, 2.73, 1.97], [10.87, 8.01, 9.92], [1.53, 2.38, 4.25], [5.11, 3.21, 8.08], [5.9, 6.45, 8.39], [2.57, 7.24, 9.42], [1.77, 4.26, 0.71]], "O": [[3.99, 0.62, 10.34], [8.56, 0.45, 8.83], [3.51, 2.36, 4.16], [8.8, 10.46, 11.11], [8.55, 3.88, 9.4], [6.94, 5.2, 5.07], [2.88, 6.5, 7.66], [8.85, 8.15, 9.49], [3.83, 3.57, 0.61], [2.28, 9.44, 1.14], [8.09, 1.97, 6.73], [1.91, 3.35, 2.38], [8.55, 7.23, 2.56], [10.79, 9.9, 9.59], [5.12, 5.11, 7.33], [6.97, 10.99, 5.43], [6.14, 6.81, 2.97], [5.21, 6.03, 1.0], [10.19, 8.15, 0.63], [7.3, 2.16, 0.09], [9.82, 1.84, 10.64], [6.89, 6.39, 10.26], [8.81, 10.16, 2.77], [4.41, 9.39, 5.14], [3.96, 5.92, 4.79], [1.38, 1.39, 5.96], [1.34, 7.49, 10.97], [7.81, 9.79, 7.4], [2.77, 5.94, 1.62], [7.73, 6.06, 7.94], [6.37, 2.08, 8.7], [0.46, 7.29, 2.55], [4.5, 6.74, 9.74], [3.37, 7.87, 3.03], [10.43, 10.85, 6.98], [1.85, 9.81, 6.31], [5.56, 3.03, 6.1], [0.11, 5.08, 0.8], [10.0, 5.14, 3.25], [10.9, 10.95, 1.39], [6.94, 8.2, 5.24], [9.35, 6.75, 5.14], [2.68, 4.03, 5.76], [9.07, 1.81, 2.2], [1.78, 7.37, 5.1], [1.51, 2.96, 10.64], [3.38, 8.94, 9.55], [0.53, 5.53, 6.42], [5.69, 8.05, 7.55], [1.67, 9.97, 3.52], [7.31, 4.51, 1.79], [0.25, 3.6, 4.57], [1.41, 0.44, 11.15], [7.17, 8.38, 0.8], [4.57, 4.3, 3.09], [10.44, 6.19, 9.4], [5.66, 1.94, 2.19], [5.07, 10.7, 7.52], [7.48, 2.76, 4.0], [0.56, 1.06, 8.9], [8.84, 5.94, 0.39], [0.98, 7.96, 8.57], [2.67, 11.21, 8.37], [5.5, 4.31, 9.65], [2.61, 5.35, 10.32], [3.05, 0.93, 1.96], [3.4, 2.68, 8.54], [9.14, 4.15, 6.12], [9.47, 0.55, 4.8], [6.18, 9.92, 9.77], [0.59, 1.08, 3.29]], "Ti": [[4.35, 10.43, 9.2], [4.34, 6.21, 2.86], [2.34, 5.88, 6.08], [2.0, 7.72, 1.7], [3.95, 2.5, 2.22], [9.88, 0.45, 3.01], [4.32, 4.03, 4.94], [4.42, 5.1, 10.86], [8.09, 2.13, 9.73], [8.73, 9.16, 1.28], [7.06, 6.57, 1.11], [7.44, 3.39, 5.58], [1.65, 10.99, 1.82]]}}, "density": {"method": "The volume that VASP's r²SCAN+rVV10 gave after the learned potential's quench.", "known_error": "It was 4% from the measured density (root mean square) in 45 oxide glasses and dense films.", "g_per_cm3": 4.04}, "thermal_conductivity": {"method": "Calculated by the harmonic theory of Allen and Feldman, in r²SCAN+rVV10 without spin, by our plane-wave PAW DFT code. That relaxed the cell's atoms again at its volume, to 0.003 eV/Å, and found its force constants by perturbation theory, at 500 eV and Γ. They were interpolated to 4×4×4 wavevectors, with the long-ranged forces of the Born charges. A mode's diffusivity sums its couplings to the others by the heat flux, and we gave that sum's delta function a Gaussian's standard deviation of 1.1 meV, which is four spacings of the lower half of the modes. The modes have Bose–Einstein statistics, and the structure is frozen at every temperature. Anharmonicity, the long free paths of sound waves, any electrons' heat and a film's interfaces are left out.", "known_error": "It usually reads low, and it failed its check on films. For about 55 bulk oxide glasses at room temperature, it gave a median 0.8 of the measured value, and 0.65 to 1.1 for eight in ten. About a quarter of those were measured as diffusivities, which we multiplied by our own heat capacities. For 19 oxide and nitride films the median was 0.8 too, but that range was 0.5 to 1.6, and it predicted the changes between one laboratory's films no better than assuming none. In–Zn and In–Ga–Zn oxides read 0.45 to 0.75, and no oxide of Hf or Zr could be checked. Other temperatures are nearly unchecked, and the cold values can be much lower still, as Si₃N₄'s was at 100 K.", "at_300_k_w_per_m_k": 0.861, "along_x_y_and_z_at_300_k_w_per_m_k": [0.904, 0.848, 0.832], "by_temperature_w_per_m_k": {"100 K": 0.432, "150 K": 0.597, "200 K": 0.714, "250 K": 0.799, "300 K": 0.861, "400 K": 0.942, "500 K": 0.988, "600 K": 1.02}}, "dielectric_response": {"method": "Perturbation theory in r²SCAN+rVV10 by our DFT code, on a shifted 2×2×2 mesh, with the ions' part from the harmonic modes at Γ. One soft mode can dominate that part in a cell.", "known_error": "These weren't themselves checked against measurements. In 356 oxide cells both constants were a median 2% above those of a method in VASP, whose static constant erred by about 25% against measured oxides. That one was 1.6 to 1.8 times too high for five of nine films with much La or Zr, and only 0.4 to 0.6 of the four highest measured constants, those of Nb₂O₅, SrTa₂O₆, LaLuO₃ and a bismuth borate.", "electronic_dielectric_constant": 4.73, "static_dielectric_constant": 22.5, "mean_born_charges_e": {"Nb": 6.33, "O": -2.57, "Ti": 5.26}}, "run_times": ["r²SCAN+rVV10 relaxation, perturbation theory with a field and Allen–Feldman sums in our DFT code (102 atoms): 587 s on 16 vCPUs (AMD EPYC)."]}